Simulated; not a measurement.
{"formula": "MgWO4", "space_group": "P2/c", "property": "the elastic constants, and the bulk, shear and Young's moduli", "method": {"name": "small strains, starting from the crystal as relaxed in PBE+D3", "program": "our DFT code", "run_in": "PBE+D3", "as_run": ["Our DFT code strained the relaxed crystal, in PBE+D3."], "in_general": "The cell is strained slightly along each independent direction, its atoms are relaxed, and the elastic constants are read from the stresses, in the ground state's own method and magnetic order. The moduli are Hill's means for a dense polycrystal at 0 K. They say how a perfect crystal gives at first, and nothing of when it yields or breaks. Our DFT code, VASP or ABINIT gives the forces and stresses, and our own scripts fit the constants to them. Outside our DFT code they also relax the atoms, and they correct VASP's stress for its cutoff."}, "notes": ["Our DFT code strained the relaxed crystal, in PBE+D3."], "values": {"bulk_modulus_in_GPa": 141, "shear_modulus_in_GPa": 63, "Young's_modulus_in_GPa": 166}, "structure": {"cell": {"a": 4.698, "b": 5.71, "c": 4.943, "beta": 90.52}, "sites": [["Mg", "2e", 0, 0.1718, 0.25], ["W", "2f", 0.5, 0.6821, 0.25], ["O", "4g", 0.2427, 0.1225, 0.5994], ["O", "4g", 0.2831, 0.3928, 0.0636]], "relaxed_in": "PBE+D3", "starting_structure": "a measured one from the Crystallography Open Database"}, "notes_on_the_results": {"notes": ["Elastic constants in GPa (atoms relaxed under strains of about 1%, x along a and y in the plane of a and b): C₁₁ = 219, C₁₂ = 97.1, C₁₃ = 97.8, C₂₂ = 216, C₂₃ = 89.5, C₃₃ = 279, C₄₄ = 72.7, C₅₅ = 86.4, C₆₆ = 41.7, C₁₅ = 10.8, C₂₅ = −4.4, C₃₅ = 23.4, C₄₆ = −22.0.", "A polycrystal, by Hill's mean: bulk modulus 141 GPa, shear modulus 63.4 GPa, Young's modulus 166 GPa, Poisson's ratio 0.30."]}, "run_times": {"this_calculation": ["Our DFT code, PBE+D3 relaxation in a fixed cell for the elastic constants, 5 runs (12 atoms, 150 k-points): from 23 s (2 steps) to 64 s (7 steps) on 4 vCPUs (AMD EPYC), summing to 4.0 min.", "Our DFT code, PBE+D3 relaxation in a fixed cell for the elastic constants, 4 runs (12 atoms, 150 k-points): from 11 s (8 steps) to 31 s (7 steps) on 16 vCPUs (AMD EPYC), summing to 67 s.", "Together these used 34 vCPU-minutes."]}}